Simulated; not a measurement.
{"formula": "Cs2TlAsF6", "space_group": "Fm-3m", "property": "relaxed structure and formation energy", "method": {"name": "r²SCAN", "program": "our DFT code", "known_error": "On oxides and halides in our tests, it missed measured formation enthalpies by 0.07 eV per atom and volumes by 1% on average. Its competing phases and elements may have used any of our builds. Put on one zero, their energies agreed within 0.13 meV per atom in nine of ten, but about one magnetic run in fifty ended in another state."}, "notes": ["A learned potential took the relaxation's first steps, and DFT finished it. No distortion of lower symmetry was looked for, except any that an order of spins or orbitals brings, so the crystal may be unstable against one.", "The values with spin–orbit coupling rest on a further run, with no atom moved. All the others leave it out. In our tests on six compounds, our DFT code and VASP differed by 0.01 eV per atom on average in the coupling's effect on the formation energy.", "The hull is built from a list of measured and predicted phases of these elements, in the same method. Most of those were relaxed by a learned potential and then loosely by DFT, which in a few left the potential's cell as it was.", "Without spin–orbit coupling, which lowers free atoms of Tl, Pb, Bi and Po, the cohesive energy is too high.", "The formation energy is relative to bcc Cs, hcp Tl, black As (not its usual form) and F₂ molecules.", "Our list of phases has no other structure of this formula, so none was compared.", "The relaxed crystal is itself among the listed phases, one from the Materials Project.", "Without spin–orbit coupling, the gap in r²SCAN of a halide of Tl or Pb is typically about 10% too narrow.", "With spin–orbit coupling a gap in r²SCAN is usually too narrow, so it needn't be nearer the real one than the gap without."], "structure": {"cell": {"a": 9.413}, "sites": [["Cs", "8c", 0.25, 0.25, 0.25], ["Tl", "4a", 0, 0, 0], ["As", "4b", 0.5, 0.5, 0.5], ["F", "24e", 0.2817, 0, 0]], "relaxed_in": "r²SCAN", "before_relaxation": {"source": "a calculated one from the Materials Project", "space_group": "Fm-3m", "cell": {"a": 9.581}, "sites": [["Cs", "8c", 0.25, 0.25, 0.25], ["Tl", "4a", 0, 0, 0], ["As", "4b", 0.5, 0.5, 0.5], ["F", "24e", 0.283, 0, 0]]}}, "values": {"formation_energy_eV_per_atom": -2.455, "energy_above_hull_meV_per_atom": 74, "cohesive_energy_eV_per_atom": 3.61, "band_gap_eV": 2.83, "gap_is_direct": true, "least_direct_gap_eV": 2.83, "density_g_per_cm3": 5.25, "volume_Å3_per_atom": 20.85, "magnetic_order": "none", "formation_energy_with_spin_orbit_eV_per_atom": -2.436, "band_gap_with_spin_orbit_eV": 2.24, "least_direct_gap_with_spin_orbit_eV": 2.24, "dimensions_of_bonding": 3, "is_polar": false, "nearest_neighbours_Å": {"As–F": 2.05, "Tl–F": 2.65, "Cs–F": 3.34}, "neighbours": {"Cs": "12 F at 3.34 Å [CsF₁₂ cuboctahedron]", "Tl": "6 F at 2.65 Å [TlF₆ octahedron]", "As": "6 F at 2.05 Å [AsF₆ octahedron]", "F": "1 As at 2.05 Å, 1 Tl at 2.65 Å (As–F–Tl 180°) and 4 Cs at 3.34 Å"}, "lowest_mixture_of_other_formulas": [{"formula": "Cs2AsF5", "space_group": "Cmcm", "share_of_atoms": 0.8, "formation_energy_eV_per_atom": -2.691, "structure_is_by_analogy": true}, {"formula": "TlF", "space_group": "Pbcm", "share_of_atoms": 0.2, "formation_energy_eV_per_atom": -1.882, "structure_is_from": "the Materials Project"}], "energy_above_that_mixture_meV_per_atom": 74}, "notes_on_the_results": {"notes": ["Through its 6 F, Tl shares corners with 6 As. Through its 6 F, As shares corners with 6 Tl. That count leaves out Cs.", "No moments survive from a start with parallel spins.", "The band gap is direct, at Γ."]}, "run_times": {"relaxation_and_ground_state": ["The learned potential PET-MAD, first guess at the structure, which DFT may not use (10 atoms): 14 s on 4 vCPUs (Intel Xeon).", "Our DFT code, r²SCAN single point, 3 runs (10 atoms): from 6 s (4×4×4 k-mesh, spin-polarised) to 8 s (6×6×6 k-mesh) on 4 vCPUs, summing to 20 s.", "Our DFT code, r²SCAN relaxation (10 atoms, 4×4×4 k-mesh, 5 steps): 12 s on 4 vCPUs (Intel Xeon).", "Our DFT code, r²SCAN single point with band energies, 2 runs (10 atoms, 4×4×4 k-mesh): 5 s (bands at 2 k-points) and 9 s (bands at 32 k-points) on 4 vCPUs (Intel Xeon).", "Our DFT code, r²SCAN+SOC single point with band energies (10 atoms, 3×3×3 k-mesh, bands at 5 k-points): 6 s on 4 vCPUs (Intel Xeon).", "Our DFT code, r²SCAN+SOC single point with band energies (10 atoms, 3×3×3 k-mesh, with a search for the band edges over many further k-points): 3 s on 16 vCPUs (AMD EPYC).", "Together these used 5.2 vCPU-minutes."]}}